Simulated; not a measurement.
{"series": "WSiGeN₄ (N–Ge–N–W–N–Si–N from the bottom) on one layer, parallel, on a common lattice", "what_changes": "the lower layer", "about": "These values are gathered from the members' own records, and the series may have further members that aren't given here. A pair of members is compared in the methods that have both. The methods disagree on it if two put it in opposite orders, each by more than any stated margin, and it's otherwise too close to tell if one is within that margin. Signs are counted likewise. A percentage is null where the mean size is within the margin. Agreement between methods doesn't show that they're right.", "quantities": [{"quantity": "the size of the change in the potential's step between the two hollow stackings, in mV", "methods_and_checks": ["Plane-wave PAW DFT in VASP, for free-standing layers with static nuclei, each in its method's own structure. Any values in HSE06 or the RPA are instead single points on the r²SCAN+rVV10 structures. Each layer's type of structure is assumed, and it may never have been made in that form. r²SCAN+rVV10's steps are 10% off measured ones in bilayers and 20% in thicker stacks, for BN and dichalcogenides. It puts MoS₂'s above those of WS₂, MoSe₂ and WSe₂, where the one study of all four puts it lowest. Barriers, binding energies and gaps weren't checked against measurements, and the one wall's width that was is 51% too large. "], "members": [{"member": "MoSi₂N₄", "r²SCAN+rVV10": 222.1, "LDA": 233.3, "HSE06-D3(BJ)": 219.6}, {"member": "WSiGeN₄ (N–Si–N–W–N–Ge–N from the bottom)", "r²SCAN+rVV10": 183.8, "LDA": 185.1, "HSE06-D3(BJ)": 184.1}, {"member": "WSi₂N₄", "r²SCAN+rVV10": 225.6, "LDA": 236.3, "HSE06-D3(BJ)": 223.0}], "agreement": {"margin": 1.0, "all methods": {"on_each_member's_sign": {"agree": 3, "disagree": 0}, "on_each_pair's_order": {"agree": 3, "disagree": 0}}, "LDA against r²SCAN+rVV10": {"on_each_member's_sign": {"agree": 3, "disagree": 0}, "on_each_pair's_order": {"agree": 3, "disagree": 0}, "mean_difference": 7.73, "mean_absolute_difference_as_percent_of_the_mean_size": 3.7, "mean_absolute_difference_in_changes_between_members_as_percent_of_their_mean_size": 23.7}, "HSE06-D3(BJ) against r²SCAN+rVV10": {"on_each_member's_sign": {"agree": 3, "disagree": 0}, "on_each_pair's_order": {"agree": 3, "disagree": 0}, "mean_difference": -1.6, "mean_absolute_difference_as_percent_of_the_mean_size": 0.9, "mean_absolute_difference_in_changes_between_members_as_percent_of_their_mean_size": 6.9}}}, {"quantity": "the barrier to sliding out of the lower hollow, in meV per cell"}, {"quantity": "the binding energy, in meV/Å²"}, {"quantity": "the spacing in the lower hollow, in Å", "methods_and_checks": ["Plane-wave PAW DFT in VASP, for free-standing layers with static nuclei, each in its method's own structure. Any values in HSE06 or the RPA are instead single points on the r²SCAN+rVV10 structures. Each layer's type of structure is assumed, and it may never have been made in that form. r²SCAN+rVV10's steps are 10% off measured ones in bilayers and 20% in thicker stacks, for BN and dichalcogenides. It puts MoS₂'s above those of WS₂, MoSe₂ and WSe₂, where the one study of all four puts it lowest. Barriers, binding energies and gaps weren't checked against measurements, and the one wall's width that was is 51% too large. "], "members": [{"member": "MoSi₂N₄", "r²SCAN+rVV10": 2.918, "LDA": 2.907}, {"member": "WSiGeN₄ (N–Si–N–W–N–Ge–N from the bottom)", "r²SCAN+rVV10": 2.853, "LDA": 2.861}, {"member": "WSi₂N₄", "r²SCAN+rVV10": 2.916, "LDA": 2.905}], "agreement": {"margin": 0.005, "all methods": {"on_each_member's_sign": {"agree": 3, "disagree": 0}, "on_each_pair's_order": {"agree": 2, "disagree": 0, "too_close_to_tell": 1}}, "LDA against r²SCAN+rVV10": {"on_each_member's_sign": {"agree": 3, "disagree": 0}, "on_each_pair's_order": {"agree": 2, "disagree": 0, "too_close_to_tell": 1}, "mean_difference": -0.00467, "mean_absolute_difference_as_percent_of_the_mean_size": 0.3, "mean_absolute_difference_in_changes_between_members_as_percent_of_their_mean_size": 29.2}}}, {"quantity": "the gap in the hollow that is lower in r²SCAN+rVV10, in eV", "methods_and_checks": ["Plane-wave PAW DFT in VASP, for free-standing layers with static nuclei, each in its method's own structure. Any values in HSE06 or the RPA are instead single points on the r²SCAN+rVV10 structures. Each layer's type of structure is assumed, and it may never have been made in that form. r²SCAN+rVV10's steps are 10% off measured ones in bilayers and 20% in thicker stacks, for BN and dichalcogenides. It puts MoS₂'s above those of WS₂, MoSe₂ and WSe₂, where the one study of all four puts it lowest. Barriers, binding energies and gaps weren't checked against measurements, and the one wall's width that was is 51% too large. "], "members": [{"member": "MoSi₂N₄", "r²SCAN+rVV10": 1.594, "LDA": 1.375, "HSE06": 2.107}, {"member": "WSiGeN₄ (N–Si–N–W–N–Ge–N from the bottom)", "r²SCAN+rVV10": 1.635, "LDA": 1.47, "HSE06": 2.055}, {"member": "WSi₂N₄", "r²SCAN+rVV10": 1.342, "LDA": 1.159, "HSE06": 1.787}], "agreement": {"margin": 0.02, "all methods": {"on_each_member's_sign": {"agree": 3, "disagree": 0}, "on_each_pair's_order": {"agree": 2, "disagree": 1}}, "LDA against r²SCAN+rVV10": {"on_each_member's_sign": {"agree": 3, "disagree": 0}, "on_each_pair's_order": {"agree": 3, "disagree": 0}, "mean_difference": -0.189, "mean_absolute_difference_as_percent_of_the_mean_size": 12.4, "mean_absolute_difference_in_changes_between_members_as_percent_of_their_mean_size": 18.4}, "HSE06 against r²SCAN+rVV10": {"on_each_member's_sign": {"agree": 3, "disagree": 0}, "on_each_pair's_order": {"agree": 2, "disagree": 1}, "mean_difference": 0.459, "mean_absolute_difference_as_percent_of_the_mean_size": 30.1, "mean_absolute_difference_in_changes_between_members_as_percent_of_their_mean_size": 31.7}}}]}